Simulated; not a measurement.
{"material": "amorphous SiO₂/largely crystalline HfO₂ with an oxide layer of 50% In and 50% U", "family": "dipole layers between amorphous silica and largely crystalline hafnia", "design": {"dopant": "U", "codopant": "In", "share": 50}, "added_cations_1e14_per_cm2": {"In": 3.63, "U": 3.63}, "method": "Learned potentials made this structure. NEP89 quenched the two films, and PET-MAD relaxed them, and then, with every mass set to 25 u, melted the middle of the stack at 5000 K, held it at 3200 K for 4.5 ps, cooled it to 1400 K in 9 ps and then to 100 K, and relaxed it. r²SCAN at 500 eV (PAW, Γ point, dipole correction) then relaxed it for up to 12 steps, towards 0.12 eV/Å. Atoms tagged 0 stayed where the potentials put them, and those tagged 2 moved as one body. The undoped stacks' and crystalline oxides' values were calculated beforehand in the DFT code, with the same PAW files. A threshold shift is the vacuum step of a blank, which is the same stack with a layer of HfO₂, less this stack's.", "check_against_measurements": "This method missed its check: for six elements, differences between mean shifts were 0.32 V off, where 0.25 was allowed and predicting no change gives 0.44. That supports a large change's direction, and not its size. The other quantities are unchecked. No measured shift was compared for In. No measured shift was compared for U.", "limits": "There is no silicon channel, gate metal or fixed charge, and the layer was put at the interface by hand. The potentials have no explicit long-range electrostatics. PET-MAD's energies favour large dipoles more than r²SCAN's do, so it probably exaggerates differences between layers. The slab's free faces can set its gap. The melt's height is fixed by an assumed volume for each oxide, which the added thickness mostly repeats.", "note": "This is one small glass. Its step scatters from glass to glass by 0.6 to 1.2 V, depending on the layer, so only the mean of many is a prediction. A state's shares are as the DFT code divides it among the atoms, and another division would give other shares.", "zero_of_the_shifts": "The blank only adds HfO₂ to HfO₂, which should shift nothing, yet its vacuum step lies 0.26 ± 0.05 V from that of the stack with no layer, for an unknown cause. So the zero of these shifts is unsure by about that much, and those from the blank were mostly more negative than the measured ones. This layer's mean shift is negative from the blank and positive from the stack with no layer, so the calculation doesn't show which way it moves a threshold.", "threshold_shift_of_all_cells_V": {"mean": -0.14, "standard_error": 0.062, "cells": 125, "mean_from_the_stack_with_no_layer": 0.115}, "r2SCAN": {"vacuum_step_hafnia_less_silica_eV": -1.254, "slab_gap_eV": 1.883, "highest_filled_state_shares": {"Si": 0.0, "O": 0.95, "Hf": 0.05, "In": 0.0, "U": 0.0}, "lowest_empty_state_shares": {"Si": 0.0, "O": 0.09, "Hf": 0.0, "In": 0.0, "U": 0.9}, "threshold_shift_V": -0.767, "largest_force_left_eV_per_angstrom": 0.114, "dopants": {"In": {"effective_coordination_number": 4.58, "oxygen_bond_angstrom": 2.122, "share_of_its_oxygens_on_Si": 0.36, "share_of_its_oxygens_on_Hf": 0.36}, "U": {"effective_coordination_number": 4.28, "oxygen_bond_angstrom": 2.002, "share_of_its_oxygens_on_Si": 0.16, "share_of_its_oxygens_on_Hf": 0.47}}, "Si_O_Si_bridges": 42, "oxygens_on_one_Si": 12, "O_O_bonds": 0}, "structure_from_the_learned_potentials": {"cell_angstrom": [10.5, 10.5, 30.0], "elements": "Si O O Si O O Si O O O O O O O O O O O Si Si O Si O O O O Si Si O O Si O O Si Si O Si O Si Si O O O O Si Si O O O O O O O Si Si O O O Si Si Si O O Si O O O Si O O O Si O Hf Hf O Hf O O O Hf O O Hf O O O O O O Hf Hf Hf O O O O Hf O Hf Hf O O Hf Hf O O Hf O Hf Hf O Hf O Hf O Hf O O O O O Hf O O Hf O O O Hf O O O O O O O O O O O Hf O Hf In O O O O In O O O U O O U U O In In O O U O O O O O O", "tags": "11011001011100100110111101100100010001010000011110010010001101101000101011122212211221222112121122221112122112222112111122112212112121122122111211111111111111111111111111", "positions_angstrom": [[2.674, 9.52, 11.182], [3.131, 8.266, 12.055], [6.627, 9.704, 5.572], [3.178, 1.802, 11.779], [7.784, 3.758, 13.451], [6.718, 4.893, 7.766], [4.509, 2.993, 8.479], [5.9, 2.917, 9.318], [7.6, 8.615, 7.864], [5.58, 4.975, 14.513], [3.371, 6.57, 10.056], [6.632, 10.225, 10.035], [5.556, 5.339, 5.428], [1.045, 4.351, 6.089], [3.828, 9.78, 10.038], [8.348, 3.036, 8.429], [1.243, 9.675, 5.703], [7.464, 4.85, 10.287], [3.031, 6.709, 11.648], [0.204, 8.68, 6.479], [5.67, 7.627, 14.354], [6.079, 0.579, 11.354], [7.206, 1.558, 12.058], [1.524, 6.2, 11.971], [4.457, 6.346, 7.548], [2.6, 0.32, 12.14], [5.518, 6.254, 13.486], [7.862, 9.688, 6.649], [9.864, 2.401, 6.392], [0.494, 0.755, 9.261], [4.021, 10.445, 8.588], [7.293, 3.114, 5.981], [2.915, 6.08, 5.455], [0.771, 2.256, 9.799], [3.371, 5.82, 8.611], [4.822, 3.277, 6.899], [7.117, 3.914, 9.009], [8.292, 9.42, 12.897], [1.555, 5.878, 6.345], [7.754, 6.23, 11.129], [3.652, 4.265, 9.028], [3.831, 10.454, 5.468], [1.917, 5.953, 7.926], [3.85, 1.557, 8.678], [6.113, 4.17, 6.427], [3.501, 0.492, 19.069], [7.382, 7.557, 10.257], [3.119, 2.845, 13.01], [9.329, 6.185, 11.549], [1.891, 1.73, 6.321], [5.171, 9.845, 7.607], [10.023, 2.73, 10.653], [8.015, 0.734, 7.137], [0.844, 2.901, 6.826], [0.052, 5.871, 12.598], [9.223, 9.119, 5.971], [2.683, 10.059, 7.753], [0.941, 3.118, 8.439], [0.153, 9.707, 9.475], [7.645, 8.982, 9.51], [2.395, 0.167, 6.266], [4.175, 6.018, 12.577], [0.097, 4.291, 12.974], [8.362, 2.306, 6.958], [1.226, 9.149, 10.55], [4.749, 7.971, 5.549], [0.517, 7.113, 6.088], [4.431, 6.442, 5.934], [9.12, 9.503, 9.948], [0.293, 8.938, 8.086], [2.173, 2.353, 10.628], [5.069, 9.499, 6.008], [2.099, 5.667, 18.437], [2.224, 3.654, 17.802], [1.267, 2.008, 20.449], [3.832, 8.886, 22.752], [4.949, 7.137, 23.041], [6.314, 0.134, 24.513], [4.087, 7.083, 16.819], [3.83, 5.391, 22.753], [4.947, 0.136, 23.038], [2.362, 7.237, 20.404], [1.065, 3.256, 16.157], [7.613, 8.88, 24.142], [3.832, 1.888, 22.751], [7.668, 10.094, 17.57], [9.082, 5.383, 22.753], [6.358, 1.88, 22.555], [8.757, 0.13, 24.564], [6.93, 4.167, 18.57], [9.292, 7.329, 19.283], [2.364, 8.884, 24.146], [1.125, 5.42, 20.311], [3.508, 3.638, 24.565], [0.241, 8.888, 18.96], [6.22, 3.032, 16.151], [8.757, 3.629, 24.562], [4.947, 3.639, 23.039], [8.762, 7.132, 24.57], [7.609, 1.88, 24.139], [5.62, 4.728, 17.062], [7.613, 3.664, 20.856], [10.221, 6.684, 13.972], [2.362, 1.886, 24.141], [3.717, 7.131, 18.855], [1.066, 3.637, 24.515], [9.084, 8.88, 22.752], [1.544, 9.117, 20.44], [5.027, 1.119, 18.735], [10.201, 7.132, 23.044], [10.197, 3.632, 23.039], [1.113, 8.875, 22.561], [7.612, 5.381, 24.142], [2.763, 0.472, 20.599], [6.411, 8.665, 20.382], [3.513, 7.139, 24.572], [6.212, 1.922, 20.492], [8.309, 9.119, 19.853], [10.262, 0.305, 16.939], [2.492, 1.609, 18.423], [6.36, 8.878, 22.557], [6.32, 7.132, 24.515], [8.85, 3.467, 19.302], [5.048, 3.53, 20.919], [6.316, 3.635, 24.513], [2.361, 5.387, 24.145], [2.248, 3.707, 19.965], [1.108, 1.88, 22.557], [10.369, 1.811, 13.987], [5.743, 8.012, 16.562], [6.36, 5.382, 22.557], [4.757, 1.606, 11.312], [1.11, 5.38, 22.559], [7.518, 6.757, 20.058], [0.12, 0.195, 20.827], [3.508, 0.138, 24.563], [9.081, 1.879, 22.749], [5.736, 9.922, 15.682], [1.07, 7.131, 24.52], [1.066, 0.136, 24.514], [5.087, 7.137, 20.879], [6.242, 5.184, 20.367], [10.407, 7.118, 20.935], [10.198, 0.131, 23.039], [9.216, 2.517, 12.433], [10.412, 3.612, 20.979], [6.819, 6.237, 12.467], [5.025, 1.556, 14.272], [8.02, 1.373, 19.817], [6.543, 1.19, 16.975], [9.094, 4.636, 15.809], [8.059, 8.287, 15.374], [5.57, 8.371, 18.553], [6.968, 9.713, 14.072], [9.477, 7.186, 17.284], [5.658, 9.965, 12.457], [8.792, 6.456, 15.562], [6.244, 2.824, 13.964], [8.432, 2.247, 17.527], [1.473, 3.186, 14.118], [9.64, 2.133, 15.881], [9.893, 5.261, 19.135], [4.875, 5.506, 18.859], [9.328, 0.179, 18.602], [10.479, 2.172, 18.923], [6.831, 6.334, 16.685], [5.567, 0.022, 20.944], [3.143, 9.376, 18.859], [7.672, 1.228, 14.862], [3.817, 3.91, 16.853]]}, "structure_after_r2SCAN": {"cell_angstrom": [10.5, 10.5, 30.0], "elements": "Si O O Si O O Si O O O O O O O O O O O Si Si O Si O O O O Si Si O O Si O O Si Si O Si O Si Si O O O O Si Si O O O O O O O Si Si O O O Si Si Si O O Si O O O Si O O O Si O Hf Hf O Hf O O O Hf O O Hf O O O O O O Hf Hf Hf O O O O Hf O Hf Hf O O Hf Hf O O Hf O Hf Hf O Hf O Hf O Hf O O O O O Hf O O Hf O O O Hf O O O O O O O O O O O Hf O Hf In O O O O In O O O U O O U U O In In O O U O O O O O O", "tags": "11011001011100100110111101100100010001010000011110010010001101101000101011122212211221222112121122221112122112222112111122112212112121122122111211111111111111111111111111", "positions_angstrom": [[2.69, 9.419, 11.169], [3.132, 8.163, 12.061], [6.627, 9.704, 5.572], [3.223, 1.69, 11.774], [7.887, 3.48, 13.539], [6.718, 4.893, 7.766], [4.509, 2.993, 8.479], [5.891, 2.931, 9.331], [7.6, 8.615, 7.864], [5.581, 4.569, 14.254], [3.414, 6.622, 10.003], [6.639, 10.115, 9.987], [5.556, 5.339, 5.428], [1.045, 4.351, 6.089], [3.827, 9.727, 10.018], [8.348, 3.036, 8.429], [1.243, 9.675, 5.703], [7.494, 4.801, 10.296], [3.092, 6.621, 11.591], [0.204, 8.68, 6.479], [5.569, 7.253, 14.35], [6.088, 0.394, 11.327], [7.245, 1.343, 12.027], [1.622, 6.012, 11.869], [4.457, 6.346, 7.548], [2.612, 0.221, 12.117], [5.553, 5.95, 13.379], [7.862, 9.688, 6.649], [9.864, 2.401, 6.392], [0.551, 0.726, 9.31], [4.021, 10.445, 8.588], [7.293, 3.114, 5.981], [2.915, 6.08, 5.455], [0.812, 2.245, 9.801], [3.371, 5.82, 8.611], [4.822, 3.277, 6.899], [7.117, 3.914, 9.009], [8.242, 9.126, 12.842], [1.555, 5.878, 6.345], [7.854, 6.15, 11.132], [3.652, 4.265, 9.028], [3.831, 10.454, 5.468], [1.917, 5.953, 7.926], [3.85, 1.557, 8.678], [6.113, 4.17, 6.427], [3.64, -0.27, 18.924], [7.49, 7.483, 10.269], [3.222, 2.66, 13.064], [9.426, 6.035, 11.528], [1.891, 1.73, 6.321], [5.171, 9.845, 7.607], [10.035, 2.744, 10.607], [8.015, 0.734, 7.137], [0.844, 2.901, 6.826], [0.18, 5.683, 12.529], [9.223, 9.119, 5.971], [2.683, 10.059, 7.753], [0.941, 3.118, 8.439], [0.18, 9.68, 9.488], [7.691, 8.915, 9.505], [2.395, 0.167, 6.266], [4.261, 5.852, 12.402], [0.194, 4.11, 12.944], [8.362, 2.306, 6.958], [1.239, 9.058, 10.542], [4.749, 7.971, 5.549], [0.517, 7.113, 6.088], [4.431, 6.442, 5.934], [9.144, 9.488, 9.952], [0.293, 8.938, 8.086], [2.204, 2.32, 10.666], [5.069, 9.499, 6.008], [2.287, 4.919, 18.345], [2.423, 2.905, 17.684], [1.388, 1.228, 20.326], [4.01, 8.083, 22.637], [5.127, 6.335, 22.926], [6.492, -0.668, 24.398], [4.5, 6.167, 16.792], [4.008, 4.588, 22.638], [5.125, -0.666, 22.923], [2.547, 6.472, 20.32], [1.182, 2.574, 16.102], [7.791, 8.077, 24.027], [4.01, 1.086, 22.636], [7.776, 9.464, 17.414], [9.26, 4.581, 22.638], [6.536, 1.078, 22.44], [8.935, -0.672, 24.449], [7.176, 3.677, 18.424], [9.444, 6.53, 19.186], [2.542, 8.082, 24.031], [1.315, 4.648, 20.19], [3.686, 2.836, 24.45], [0.406, 8.136, 18.833], [6.394, 2.595, 16.041], [8.935, 2.826, 24.448], [5.125, 2.836, 22.924], [8.94, 6.33, 24.455], [7.787, 1.077, 24.024], [5.688, 4.253, 17.028], [7.764, 2.86, 20.691], [10.392, 6.511, 13.904], [2.539, 1.084, 24.026], [3.925, 6.392, 18.822], [1.243, 2.834, 24.4], [9.262, 8.077, 22.637], [1.694, 8.333, 20.335], [5.17, 0.401, 18.634], [10.379, 6.329, 22.929], [10.375, 2.829, 22.924], [1.29, 8.072, 22.446], [7.79, 4.578, 24.027], [2.908, -0.297, 20.451], [6.584, 7.897, 20.306], [3.691, 6.336, 24.457], [6.354, 1.126, 20.391], [8.464, 8.372, 19.679], [10.325, -0.438, 16.732], [2.639, 0.837, 18.258], [6.538, 8.076, 22.442], [6.498, 6.33, 24.4], [8.996, 2.73, 19.136], [5.228, 2.748, 20.803], [6.493, 2.832, 24.398], [2.539, 4.584, 24.03], [2.398, 2.912, 19.837], [1.286, 1.078, 22.442], [10.477, 1.501, 13.789], [5.986, 7.45, 16.481], [6.537, 4.579, 22.442], [4.8, 1.456, 11.311], [1.288, 4.578, 22.444], [7.7, 6.034, 20.047], [0.269, -0.603, 20.713], [3.686, -0.665, 24.448], [9.259, 1.077, 22.634], [5.773, 9.449, 15.695], [1.248, 6.329, 24.405], [1.244, -0.666, 24.399], [5.241, 6.38, 20.752], [6.431, 4.412, 20.274], [10.605, 6.373, 20.808], [10.376, -0.672, 22.924], [9.264, 2.348, 12.368], [10.568, 2.826, 20.839], [6.944, 6.111, 12.493], [5.171, 1.114, 14.192], [8.112, 0.652, 19.57], [6.692, 0.68, 16.89], [9.543, 4.345, 15.693], [7.98, 7.784, 15.232], [5.751, 7.656, 18.48], [6.909, 9.34, 14.016], [9.501, 6.701, 17.177], [5.676, 9.707, 12.359], [8.931, 6.025, 15.38], [6.312, 2.48, 13.923], [8.583, 1.66, 17.329], [1.502, 2.934, 14.086], [9.821, 1.371, 15.725], [10.089, 4.526, 18.993], [4.961, 4.688, 18.875], [9.475, -0.637, 18.462], [10.59, 1.336, 18.788], [7.044, 5.723, 16.473], [5.708, -0.776, 20.83], [3.302, 8.602, 18.713], [7.775, 0.729, 14.776], [3.994, 3.204, 16.716]]}, "run_times": ["melt and quench of 2 cells with the learned potential PET-MAD, 64 runs (170 atoms): 2,720 to 5,560 s each on 4 vCPUs (AMD EPYC, Intel Xeon).", "r²SCAN relaxation, 128 runs (170 atoms): 458 to 3,159 s each on 16 vCPUs (AMD EPYC, Intel Xeon).", "HSE06 single point, 4 runs (170 atoms): 828 to 1,350 s each on 16 vCPUs (AMD EPYC, Intel Xeon)."]}